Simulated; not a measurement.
{"formula": "Cr2Ti3Sb(PO4)6", "space_group": "P1", "property": "Mössbauer parameters", "of": {"nucleus": "121Sb"}, "method": {"name": "r²SCAN", "program": "dft", "known_error": "In our tests its isomer shifts missed 16 measured ones by 0.5 mm/s on average, and its quadrupole couplings missed 83 measured ones of various elements, three of them Sb's, by 10% in the median."}, "notes": ["The parameters are for atoms at rest. Velocities are for the γ ray of 37.13 keV. They are calculated without the U, on the structure and in the magnetic order that r²SCAN+U gave. The coupling is eQVzz, for the ground level's tabulated quadrupole moment Q of −543 mb (Stone, IAEA, INDC(NDS)-0833, 2021).", "The hyperfine field rests on the calculated magnetic order, leaves out its orbital and dipolar parts, and isn't given as a value. At Sb in Pd₂MnSb it was 15% too large (Phys. Rev. C 13, OSTI 7362589).", "The isomer shift is against InSb, from the density at the nucleus by a straight line that is fitted to the measured shifts of 16 sites. In our tests that line put InSb itself at +0.47 mm/s, and not at zero. How well it ranks similar crystals hasn't been tested.", "Spin–orbit coupling is left out, which can move the gradients at and beside Sb. In our tests it moved some heavy elements' by next to nothing, and Bi's in Bi₂Se₃ by over half.", "The gradients are those of the magnetic state, whose order, uneven filling of the orbitals or slight distortion can give a site a gradient or an asymmetry that the structure's symmetry forbids.", "The remaining notes are on the crystal's structure and ground state.", "In our tests on oxides, the gap in r²SCAN with a U missed measured ones by 0.5 eV on average, and was about as often too wide as too narrow.", "r²SCAN+U can choose the wrong magnetic order, or give one to a crystal that really has none.", "With a U, an order of the d orbitals can distort a crystal far more than it really does."], "caution": "The crystal's structure or ground state is in some doubt; see the notes after the results.", "structure": {"cell": {"a": 8.557, "b": 8.567, "c": 8.599, "alpha": 119.54, "beta": 92.53, "gamma": 116.59}, "sites": [["Cr", "1a", 0, 0, 0], ["Cr", "1a", 0.4804, 0.9609, 0.4875], ["Ti", "1a", 0.1166, 0.2663, 0.847], ["Ti", "1a", 0.3369, 0.6689, 0.6378], ["Ti", "1a", 0.6298, 0.2652, 0.3547], ["Sb", "1a", 0.842, 0.6681, 0.1214], ["P", "1a", 0.0058, 0.7504, 0.5657], ["P", "1a", 0.253, 0.7764, 0.0301], ["P", "1a", 0.4514, 0.497, 0.2413], ["P", "1a", 0.5044, 0.4373, 0.7219], ["P", "1a", 0.7126, 0.1592, 0.9435], ["P", "1a", 0.9499, 0.1873, 0.4413], ["O", "1a", 0.0138, 0.9372, 0.7422], ["O", "1a", 0.1, 0.4161, 0.5151], ["O", "1a", 0.1316, 0.8533, 0.0055], ["O", "1a", 0.1455, 0.5568, 0.9946], ["O", "1a", 0.2009, 0.787, 0.6067], ["O", "1a", 0.2672, 0.3261, 0.0781], ["O", "1a", 0.3525, 0.3333, 0.7838], ["O", "1a", 0.3582, 0.7601, 0.8862], ["O", "1a", 0.4022, 0.9411, 0.2343], ["O", "1a", 0.4159, 0.6582, 0.403], ["O", "1a", 0.4526, 0.5234, 0.6218], ["O", "1a", 0.5092, 0.3827, 0.301], ["O", "1a", 0.5336, 0.2612, 0.5684], ["O", "1a", 0.564, 0.9644, 0.7451], ["O", "1a", 0.6058, 0.6286, 0.1946], ["O", "1a", 0.6616, 0.1613, 0.1132], ["O", "1a", 0.6889, 0.6245, 0.8819], ["O", "1a", 0.7236, 0.3438, 0.9482], ["O", "1a", 0.7551, 0.1537, 0.4155], ["O", "1a", 0.8499, 0.5378, 0.5283], ["O", "1a", 0.8952, 0.1661, 0.9552], ["O", "1a", 0.9533, 0.0413, 0.2469], ["O", "1a", 0.9648, 0.7452, 0.391], ["O", "1a", 0.9759, 0.139, 0.5849]], "relaxed_in": "r²SCAN+U (U = 1 eV on Cr and 1.4 eV on Ti)", "starting_structure": "a calculated one from the Alexandria database"}, "values": {"sites": {"Sb": {"isomer_shift_mm_per_s": -9.69, "quadrupole_coupling_mm_per_s": 7.03, "Vzz_1e21_V_per_m2": -16.0, "asymmetry": 0.3, "Vzz_axis": "at 54° to its shortest bond (to O)", "contact_hyperfine_field_T": null}}}, "ground_state": {"method": "r²SCAN+U", "program": "dft", "energy_above_hull_meV_per_atom": 91, "magnetic_order": "ferrimagnetic", "kind_of_order_is_decided_in_this_method": false}, "notes_on_the_results": {"notes": ["At Sb the calculation gives a contact hyperfine field of −0.2 T, counted as positive along the crystal's net spin moment.", "By Löwdin's projections, Sb's valence shell holds 1.83 s and 1.57 p electrons, of which the p orbital along the axis of Vzz holds 0.61 electrons, and the two across it 0.48 each on average. These counts move charge from anions to cations, so they compare only between sites with like neighbours, and to about 0.03 electron. In our tests an imbalance of under 0.2 electron followed the gradient poorly. In a few test crystals an s electron was worth about −19 mm/s of shift, and a p electron +1.", "The remaining notes are on the crystal's structure and ground state.", "The crystal's relaxation moved far from the starting structure.", "The crystal's relaxation began in space group R3 with 36 atoms in the primitive cell, and didn't keep that symmetry.", "The magnetic order is undecided, since the lowest states are too close to rank with confidence.", "The electrons with a U may settle in several states, and this is the lowest that a search found in this cell."]}, "run_times": {"this_property": ["r²SCAN single point, 3 runs (36 atoms, spin-polarised): from 63 s (3×3×3 k-mesh) to 4.0 min (5×5×5 k-mesh) on 16 vCPUs (AMD EPYC), summing to 8.7 min.", "r²SCAN single point with electric field gradients (36 atoms, 5×5×5 k-mesh, spin-polarised): 3.1 min on 16 vCPUs (AMD EPYC).", "Together these used 3.1 vCPU-hours."]}}